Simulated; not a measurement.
{"formula": "Nd3Ni13B2", "space_group": "P6/mmm", "property": "sound speeds, the Debye temperature, and rough estimates of the thermal conductivity", "method": {"name": "Christoffel's equation for sound, starting from the crystal as relaxed in RPBE", "program": "dft", "run_in": "RPBE", "by_quantity": ["Debye temperature, longitudinal speed of sound, transverse speed of sound: RPBE, from the elastic constants"], "in_general": "The elastic constants, from strained cells in the ground state's own method, give the speeds and the Debye temperature. Cahill's model gives the conductivity of a glass, and Slack's formula a rough one for the crystal, with no scattering calculated and the anharmonicity guessed from Poisson's ratio. In our test on 51 measured crystals, with r²SCAN's elastic constants, Slack's was typically off by a factor of 2.6, either way. The ground state's own program gives the stresses. Our own scripts fit the elastic constants to them, and apply the published formulas.", "caveats": ["Our PAW files hold the 4f electrons of Nd in the core, as those of a trivalent ion, so its 4f moments and levels are left out unless a method treats that shell by name."]}, "values": {"longitudinal_sound_speed_of_a_polycrystal_in_km/s": 5.19, "shear_sound_speed_of_a_polycrystal_in_km/s": 2.81, "Debye_mean_of_the_sound_speeds_in_km/s": 3.13, "highest_sound_speed_in_any_direction_in_km/s": 5.53, "lowest_sound_speed_in_any_direction_in_km/s": 2.73, "acoustic_impedance_of_a_polycrystal_in_MRayl": 42.3, "Debye_temperature_from_the_elastic_constants_in_K": 389, "least_lattice_thermal_conductivity_at_300_K_by_Cahill's_model_in_W/(m_K)": 0.93, "lattice_thermal_conductivity_at_300_K_by_Slack's_formula_in_W/(m_K)": null}, "structure": {"cell": {"a": 5.087, "c": 11.048}, "sites": [["Nd", "1a", 0, 0, 0], ["Nd", "2e", 0, 0, 0.3282], ["Ni", "3g", 0.5, 0, 0.5], ["Ni", "4h", "1/3", "2/3", 0.3188], ["Ni", "6i", 0.5, 0, 0.1316], ["B", "2c", "1/3", "2/3", 0]], "relaxed_in": "RPBE", "starting_structure": "a measured one from the Crystallography Open Database"}, "notes_on_the_results": {"notes": ["Sound, from the elastic constants by the DFT code's RPBE: in a polycrystal 5.19 km/s lengthwise and 2.81 in shear, from a bulk modulus of 134 GPa, a shear modulus of 64.5 GPa and a density of 8.16 g/cm³. Its acoustic impedance is 42.3 MRayl.", "The three waves' speeds in km/s are 5.15, 2.76 and 2.73 along a; 5.53, 2.73 and 2.73 along c. Over all directions they range from 2.73 to 5.53.", "Debye temperature: 389 K, from a mean speed of 3.13 km/s, which is over the single crystal's directions and weights the slowest waves most.", "Cahill's model gives 0.93 W/(m K) at 300 K for the conductivity that its lattice would have as a glass, which is roughly the least that it could have.", "In RPBE it is a metal, whose electrons carry and scatter heat, so Slack's estimate is left out."]}, "run_times": {"this_calculation": ["RPBE relaxation in a fixed cell for the elastic constants, 3 runs (36 atoms, 507 k-points, spin-polarised): from 4.7 min to 6.2 min (both of those: 5 steps) on 16 vCPUs (Intel Xeon), summing to 17 min.", "RPBE relaxation in a fixed cell for the elastic constants, 2 runs (36 atoms, 507 k-points, spin-polarised, 5 steps): 8.4 to 18 min each on 32 vCPUs.", "Together these used 19 vCPU-hours."]}}